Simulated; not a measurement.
{"material": "amorphous SiO₂/largely crystalline HfO₂ with an oxide layer of 75% Dy and 25% Ba", "family": "dipole layers between amorphous silica and largely crystalline hafnia", "design": {"dopant": "Dy", "codopant": "Ba", "share": 25}, "added_cations_1e14_per_cm2": {"Ba": 1.81, "Dy": 5.44}, "method": "Learned potentials made this structure. NEP89 quenched the two films, and PET-MAD relaxed them, and then, with every mass set to 25 u, melted the middle of the stack at 5000 K, held it at 3200 K for 4.5 ps, cooled it to 1400 K in 9 ps and then to 100 K, and relaxed it. r²SCAN in our DFT code at 500 eV (PAW, Γ point, dipole correction) then relaxed it for up to 12 steps, towards 0.12 eV/Å. Atoms tagged 0 stayed where the potentials put them, and those tagged 2 moved as one body. The undoped stacks' and crystalline oxides' values were calculated beforehand in our DFT code, with the same PAW files. A threshold shift is the vacuum step of a blank, which is the same stack with a layer of HfO₂, less this stack's. The learned potential is poor for open 4f shells, so it melted Y in place of Dy, and only the DFT relaxation tells the two apart. There Dy is trivalent, with its 4f electrons held in the core, so their levels are left out of the gap.", "check_against_measurements": "This method missed its check: for six elements, differences between mean shifts were 0.32 V off, where 0.25 was allowed and predicting no change gives 0.44. That supports a large change's direction, and not its size. The other quantities are unchecked. No measured shift was compared for Ba. Measured with Dy alone, in other stacks: about −0.25 V from a 1 nm cap, of which an unknown share reached the interface (Van Elshocht et al., Journal of Vacuum Science and Technology B 27, 209, 2009).", "limits": "There is no silicon channel, gate metal or fixed charge, and the layer was put at the interface by hand. The potentials have no explicit long-range electrostatics. PET-MAD's energies favour large dipoles more than r²SCAN's do, so it probably exaggerates differences between layers. The slab's free faces can set its gap. The melt's height is fixed by an assumed volume for each oxide, which the added thickness mostly repeats.", "note": "This is one small glass. Its step scatters from glass to glass by 0.6 to 1.2 V, depending on the layer, so only the mean of many is a prediction. A state's shares are as our DFT code divides it among the atoms, and another division would give other shares.", "caution": "Some of these results are doubtful; see the notes after them.", "zero_of_the_shifts": "The blank only adds HfO₂ to HfO₂, which should shift nothing, yet its vacuum step lies 0.26 ± 0.05 V from that of the stack with no layer, for an unknown cause. So the zero of these shifts is unsure by about that much, and those from the blank were mostly more negative than the measured ones.", "threshold_shift_of_all_cells_V": {"mean": -0.667, "standard_error": 0.075, "cells": 128, "mean_from_the_stack_with_no_layer": -0.402}, "r2SCAN": {"vacuum_step_hafnia_less_silica_eV": -3.663, "slab_gap_eV": 1.746, "highest_filled_state_shares": {"Si": 0.04, "O": 0.93, "Hf": 0.0, "Dy": 0.0, "Ba": 0.03}, "lowest_empty_state_shares": {"Si": 0.0, "O": 0.41, "Hf": 0.59, "Dy": 0.0, "Ba": 0.0}, "threshold_shift_V": 1.58, "largest_force_left_eV_per_angstrom": 0.114, "dopants": {"Ba": {"effective_coordination_number": 3.3, "oxygen_bond_angstrom": 2.503, "share_of_its_oxygens_on_Si": 1.0, "share_of_its_oxygens_on_Hf": 0.0}, "Dy": {"effective_coordination_number": 5.34, "oxygen_bond_angstrom": 2.272, "share_of_its_oxygens_on_Si": 0.46, "share_of_its_oxygens_on_Hf": 0.71}}, "Si_O_Si_bridges": 38, "oxygens_on_one_Si": 20, "O_O_bonds": 0}, "structure_from_the_learned_potentials": {"cell_angstrom": [10.5, 10.5, 29.0], "elements": "Si Si Si O O Si O Si O O O O O Si O Si O Si O O O Si O O Si O O O O O Si Si Si O Si Si O Si O O O O Si O Si O O O O O Si Si O O O Si Si O O O Si O O Si O O O O O O O O Hf O O O Hf O O O O O O O O O O O Hf Hf O O O O Hf O Hf Hf Hf Hf Hf O O O O Hf O Hf O Hf Hf O O O O Hf O O Hf O Hf Hf Hf O O Hf Hf O Hf Hf O O O O Hf O O O O O O O O O Dy O Ba O Dy O Dy O O O Ba O Dy O O O Dy O Dy", "tags": "1000001001111010101000100000111111001100000110100011111111101111011010001222122122122221111112211121212112121222112111222112211122122121112212211111111111111111111", "positions_angstrom": [[5.845, 7.844, 14.068], [4.351, 6.326, 8.684], [2.448, 8.462, 7.836], [2.838, 4.144, 5.996], [7.627, 9.33, 5.138], [5.653, 1.527, 7.585], [5.03, 0.858, 8.911], [7.677, 0.293, 5.832], [6.146, 0.677, 6.266], [2.421, 7.863, 11.558], [0.966, 8.17, 15.927], [3.979, 6.249, 10.243], [6.309, 9.024, 13.054], [7.079, 5.138, 5.938], [8.877, 10.054, 11.811], [1.261, 4.443, 6.245], [1.418, 5.944, 9.907], [0.442, 7.311, 6.186], [6.799, 0.908, 11.691], [1.574, 8.473, 6.452], [0.241, 3.421, 5.444], [9.214, 2.897, 5.76], [2.574, 6.217, 14.855], [8.537, 1.519, 5.101], [8.112, 7.9, 5.768], [5.745, 7.101, 8.526], [7.882, 7.853, 7.389], [10.353, 6.924, 7.637], [9.706, 4.855, 9.633], [9.969, 7.668, 12.52], [1.993, 9.171, 10.719], [8.42, 1.038, 11.351], [10.112, 9.23, 12.497], [0.844, 9.881, 11.602], [7.291, 6.694, 8.378], [4.309, 4.074, 6.674], [7.32, 0.611, 14.314], [10.448, 9.415, 15.61], [3.362, 9.729, 8.184], [4.557, 2.524, 6.986], [8.149, 4.062, 5.376], [8.451, 0.153, 7.25], [8.473, 1.536, 8.118], [3.229, 10.222, 10.64], [3.472, 0.486, 9.195], [7.405, 5.312, 7.53], [1.528, 8.592, 9.239], [3.285, 7.091, 7.75], [7.002, 2.208, 8.188], [9.685, 7.836, 5.334], [6.357, 0.163, 13.067], [3.554, 5.765, 13.622], [7.902, 6.79, 9.812], [7.021, 6.732, 14.288], [0.284, 3.428, 15.211], [3.938, 8.082, 19.216], [3.898, 0.56, 14.8], [8.865, 1.32, 9.742], [4.469, 4.511, 13.928], [4.376, 4.826, 8.108], [2.546, 6.379, 10.973], [5.533, 8.464, 15.556], [3.0, 9.781, 14.94], [0.237, 5.655, 8.74], [0.984, 4.418, 7.865], [2.425, 1.653, 9.046], [4.871, 0.697, 13.51], [9.368, 2.627, 7.358], [0.293, 0.504, 16.218], [7.318, 6.586, 5.203], [1.026, 5.926, 5.608], [5.529, 4.662, 5.748], [1.452, 9.695, 19.855], [3.832, 6.335, 22.076], [6.319, 1.088, 23.835], [3.832, 9.834, 22.078], [6.325, 2.919, 19.795], [6.361, 6.335, 21.878], [1.114, 6.331, 21.899], [4.72, 6.85, 18.466], [6.318, 4.586, 23.833], [3.52, 1.081, 23.896], [7.787, 1.547, 19.481], [8.759, 8.082, 23.899], [1.074, 4.581, 23.856], [6.319, 8.091, 23.828], [9.088, 2.828, 22.084], [2.352, 1.707, 17.902], [6.821, 10.045, 19.823], [1.263, 6.156, 19.719], [5.174, 8.382, 20.242], [0.05, 0.987, 20.149], [4.814, 0.9, 16.163], [6.361, 9.842, 21.874], [2.371, 6.332, 23.479], [8.306, 1.508, 16.684], [1.559, 2.265, 16.109], [7.236, 5.574, 15.89], [10.206, 1.08, 22.379], [9.547, 0.899, 18.12], [7.612, 9.833, 23.463], [3.27, 9.284, 18.293], [1.116, 9.833, 21.898], [5.097, 4.744, 20.098], [10.395, 6.345, 18.212], [2.37, 2.83, 23.478], [0.062, 2.744, 18.133], [10.203, 4.579, 22.381], [7.724, 8.047, 19.963], [7.612, 6.332, 23.466], [2.37, 9.832, 23.479], [9.088, 9.83, 22.082], [7.532, 4.563, 19.663], [5.294, 1.067, 20.237], [6.363, 2.831, 21.876], [1.439, 2.546, 19.72], [10.483, 4.58, 20.234], [5.478, 4.994, 16.801], [7.611, 2.829, 23.465], [3.519, 8.082, 23.895], [4.95, 4.584, 22.36], [3.854, 4.85, 18.13], [6.514, 6.388, 19.64], [1.116, 2.826, 21.897], [3.834, 2.833, 22.08], [9.2, 8.066, 18.467], [4.13, 0.881, 18.446], [2.596, 7.818, 20.11], [4.949, 8.086, 22.357], [4.951, 1.084, 22.359], [7.117, 3.756, 15.018], [1.075, 8.083, 23.856], [8.758, 4.579, 23.897], [9.032, 8.879, 16.296], [10.204, 8.082, 22.381], [4.943, 2.776, 18.273], [7.638, 6.574, 17.896], [0.007, 7.98, 20.219], [1.075, 1.084, 23.856], [8.761, 1.078, 23.898], [8.202, 9.861, 18.37], [9.089, 6.332, 22.087], [3.518, 4.584, 23.894], [5.711, 10.075, 18.198], [4.935, 3.244, 15.493], [2.441, 4.345, 19.57], [8.525, 5.829, 11.783], [4.5, 7.12, 13.518], [6.997, 10.14, 16.331], [2.38, 6.295, 17.813], [0.865, 5.671, 16.064], [2.675, 0.854, 20.072], [2.622, 5.442, 12.306], [9.131, 5.16, 16.238], [0.774, 2.828, 10.279], [9.062, 2.198, 12.3], [3.202, 8.037, 16.035], [10.257, 9.822, 14.048], [0.202, 9.62, 18.342], [2.971, 1.91, 14.757], [9.217, 4.501, 18.384], [2.796, 3.943, 16.611], [8.775, 2.343, 14.622]]}, "structure_after_r2SCAN": {"cell_angstrom": [10.5, 10.5, 29.0], "elements": "Si Si Si O O Si O Si O O O O O Si O Si O Si O O O Si O O Si O O O O O Si Si Si O Si Si O Si O O O O Si O Si O O O O O Si Si O O O Si Si O O O Si O O Si O O O O O O O O Hf O O O Hf O O O O O O O O O O O Hf Hf O O O O Hf O Hf Hf Hf Hf Hf O O O O Hf O Hf O Hf Hf O O O O Hf O O Hf O Hf Hf Hf O O Hf Hf O Hf Hf O O O O Hf O O O O O O O O O Dy O Ba O Dy O Dy O O O Ba O Dy O O O Dy O Dy", "tags": "1000001001111010101000100000111111001100000110100011111111101111011010001222122122122221111112211121212112121222112111222112211122122121112212211111111111111111111", "positions_angstrom": [[5.726, 7.76, 13.75], [4.351, 6.326, 8.684], [2.448, 8.462, 7.836], [2.838, 4.144, 5.996], [7.627, 9.33, 5.138], [5.653, 1.527, 7.585], [5.044, 0.848, 8.918], [7.677, 0.293, 5.832], [6.146, 0.677, 6.266], [2.336, 7.856, 11.545], [0.862, 8.057, 15.624], [3.923, 6.27, 10.234], [6.112, 8.969, 12.751], [7.079, 5.138, 5.938], [8.739, 9.912, 11.633], [1.261, 4.443, 6.245], [1.33, 5.994, 9.841], [0.442, 7.311, 6.186], [6.733, 0.862, 11.448], [1.574, 8.473, 6.452], [0.241, 3.421, 5.444], [9.214, 2.897, 5.76], [2.503, 6.056, 14.672], [8.537, 1.519, 5.101], [8.112, 7.9, 5.768], [5.745, 7.101, 8.526], [7.882, 7.853, 7.389], [10.353, 6.924, 7.637], [9.66, 4.798, 9.552], [9.945, 7.57, 12.396], [1.958, 9.169, 10.675], [8.369, 0.928, 11.212], [10.014, 9.134, 12.293], [0.732, 9.866, 11.454], [7.291, 6.694, 8.378], [4.309, 4.074, 6.674], [7.164, 0.523, 14.058], [10.338, 9.304, 15.335], [3.362, 9.729, 8.184], [4.557, 2.524, 6.986], [8.149, 4.062, 5.376], [8.451, 0.153, 7.25], [8.473, 1.536, 8.118], [3.205, 10.207, 10.637], [3.485, 0.48, 9.19], [7.405, 5.312, 7.53], [1.512, 8.589, 9.209], [3.285, 7.091, 7.75], [7.002, 2.208, 8.188], [9.685, 7.836, 5.334], [6.224, 0.105, 12.782], [3.447, 5.633, 13.411], [7.898, 6.813, 9.816], [6.899, 6.641, 13.928], [0.146, 3.368, 14.94], [3.779, 7.895, 18.846], [3.709, 0.445, 14.414], [8.908, 1.279, 9.688], [4.368, 4.381, 13.669], [4.376, 4.826, 8.108], [2.453, 6.397, 10.887], [5.449, 8.348, 15.26], [2.87, 9.618, 14.46], [0.185, 5.642, 8.692], [0.984, 4.418, 7.865], [2.461, 1.659, 9.036], [4.754, 0.694, 13.201], [9.368, 2.627, 7.358], [0.161, 0.387, 15.955], [7.318, 6.586, 5.203], [1.026, 5.926, 5.608], [5.529, 4.662, 5.748], [1.333, 9.519, 19.471], [3.699, 6.148, 21.688], [6.186, 0.901, 23.447], [3.699, 9.647, 21.69], [6.19, 2.738, 19.404], [6.229, 6.148, 21.49], [0.982, 6.144, 21.511], [4.556, 6.67, 18.098], [6.186, 4.399, 23.444], [3.387, 0.894, 23.508], [7.653, 1.38, 19.158], [8.626, 7.896, 23.51], [0.941, 4.394, 23.467], [6.186, 7.904, 23.44], [8.956, 2.641, 21.696], [2.207, 1.518, 17.558], [6.675, 9.872, 19.446], [1.096, 5.976, 19.335], [5.019, 8.207, 19.861], [-0.075, 0.812, 19.784], [4.576, 0.722, 15.832], [6.228, 9.655, 21.486], [2.238, 6.145, 23.091], [8.151, 1.402, 16.42], [1.413, 2.17, 15.782], [7.051, 5.469, 15.526], [10.074, 0.892, 21.991], [9.431, 0.74, 17.788], [7.479, 9.646, 23.075], [3.129, 9.098, 17.922], [0.983, 9.646, 21.51], [4.965, 4.55, 19.737], [10.211, 6.164, 17.83], [2.238, 2.643, 23.09], [-0.042, 2.585, 17.776], [10.071, 4.392, 21.993], [7.568, 7.853, 19.597], [7.479, 6.145, 23.078], [2.238, 9.645, 23.091], [8.955, 9.644, 21.694], [7.377, 4.389, 19.206], [5.148, 0.886, 19.858], [6.231, 2.644, 21.488], [1.332, 2.362, 19.346], [10.314, 4.414, 19.843], [5.348, 4.821, 16.503], [7.479, 2.642, 23.077], [3.386, 7.895, 23.507], [4.817, 4.397, 21.971], [3.7, 4.676, 17.773], [6.364, 6.214, 19.223], [0.983, 2.639, 21.508], [3.702, 2.646, 21.692], [9.044, 7.896, 18.102], [3.996, 0.705, 18.054], [2.454, 7.638, 19.759], [4.816, 7.899, 21.969], [4.818, 0.897, 21.971], [6.949, 3.634, 14.715], [0.942, 7.896, 23.468], [8.625, 4.392, 23.508], [8.914, 8.747, 15.994], [10.072, 7.895, 21.993], [4.816, 2.584, 17.887], [7.458, 6.461, 17.495], [-0.137, 7.795, 19.842], [0.942, 0.897, 23.468], [8.628, 0.892, 23.509], [8.083, 9.709, 18.053], [8.956, 6.144, 21.698], [3.385, 4.396, 23.506], [5.585, 9.902, 17.821], [4.826, 3.056, 15.187], [2.307, 4.154, 19.24], [8.531, 5.655, 11.646], [4.347, 7.02, 13.322], [6.892, 9.988, 15.997], [2.194, 6.099, 17.507], [0.671, 5.633, 15.725], [2.553, 0.67, 19.722], [2.458, 5.362, 12.15], [8.945, 5.075, 15.837], [0.768, 2.801, 10.195], [8.994, 2.06, 12.2], [3.119, 7.938, 15.639], [10.122, 9.78, 13.817], [0.075, 9.436, 17.987], [2.761, 1.773, 14.39], [9.07, 4.291, 17.944], [2.706, 3.742, 16.286], [8.634, 2.277, 14.375]]}, "notes_on_the_results": {"known_limit": "Where our DFT code holds a lanthanide's 4f shell in the core, it uses pslibrary's PAW files with an added f projector. That projector was set by agreement with VASP, so a repeat in VASP isn't wholly independent. "}, "run_times": ["melt and quench of 2 cells with the learned potential PET-MAD, 64 runs (163 atoms): 2,041 to 4,757 s each on 4 vCPUs (AMD EPYC, Intel Xeon).", "r²SCAN relaxation in our DFT code, 128 runs (163 atoms): 119 to 1,450 s each on 16 vCPUs (AMD EPYC, Intel Xeon).", "HSE06 single point in our DFT code, 4 runs (163 atoms): 458 to 1,595 s each on 16 vCPUs (AMD EPYC, Intel Xeon)."]}